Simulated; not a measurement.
{"series": "Groups on a site of Se, in monolayer WSe₂ under 2% biaxial compression", "what_changes": "what is put in", "about": "These values are gathered from the members' own records, and the series may have further members that aren't given here. A pair of members is compared in the methods that have both. The methods disagree on it if two put it in opposite orders, each by more than any stated margin, and it's otherwise too close to tell if one is within that margin. Signs are counted likewise. A percentage is null where the mean size is within the margin. Agreement between methods doesn't show that they're right.", "quantities": [{"quantity": "the neutral defect's formation energy, with every element from its own phase, in eV", "methods_and_checks": ["Plane-wave DFT, of single defects or pairs in free-standing monolayers, in cells of 72 to 252 sites at Γ, with no spin–orbit coupling. Each charge's lowest shape and spin was searched for, and charged cells are corrected to a lone defect. HSE06, r²SCAN+rVV10 and rev-vdW-DF2 are relaxed on their own lattices. The screened hybrid, whose exact exchange follows the sheet's screening, is a single point on HSE06's structure. X_Y is X on a site of Y, v a vacancy, ad an adatom and i an interstitial. The levels missed their lab check, by about 15% of the gap against 12 that were measured on substrates, and ordered those no better than chance. HSE06's type of doping was right in 24 of 26 cases. No formation energy was checked against a measurement."], "members": [{"member": "CH_Se", "note": "The defect overlaps its images, so this value depends on the cell's size. In r²SCAN+rVV10 it moves by +0.15 eV from Γ to the zone's boundary. In r²SCAN+rVV10 and rev-vdW-DF2 a carrier spreads over the cell, unlike in HSE06.", "HSE06": 2.05, "r²SCAN+rVV10": 1.82, "rev-vdW-DF2": 1.72}, {"member": "NH_Se", "HSE06": -0.31, "r²SCAN+rVV10": -0.6, "rev-vdW-DF2": -0.57}, {"member": "OH_Se", "HSE06": -0.13, "r²SCAN+rVV10": -0.61, "rev-vdW-DF2": -0.68}, {"member": "O₂_Se", "HSE06": -1.2, "r²SCAN+rVV10": -2.14, "rev-vdW-DF2": -2.29}], "agreement": {"margin": 0.1, "all methods": {"on_each_member's_sign": {"agree": 4, "disagree": 0}, "on_each_pair's_order": {"agree": 5, "disagree": 1}}, "r²SCAN+rVV10 against HSE06": {"on_each_member's_sign": {"agree": 4, "disagree": 0}, "on_each_pair's_order": {"agree": 5, "disagree": 0, "too_close_to_tell": 1}, "mean_difference": -0.485, "mean_absolute_difference_as_percent_of_the_mean_size": 52.6, "mean_absolute_difference_in_changes_between_members_as_percent_of_their_mean_size": 23.4}, "rev-vdW-DF2 against HSE06": {"on_each_member's_sign": {"agree": 4, "disagree": 0}, "on_each_pair's_order": {"agree": 5, "disagree": 1}, "mean_difference": -0.557, "mean_absolute_difference_as_percent_of_the_mean_size": 60.4, "mean_absolute_difference_in_changes_between_members_as_percent_of_their_mean_size": 27.3}}}, {"quantity": "the (0/-1) level, in eV above the middle of each method's own gap", "methods_and_checks": ["Plane-wave DFT, of single defects or pairs in free-standing monolayers, in cells of 72 to 252 sites at Γ, with no spin–orbit coupling. Each charge's lowest shape and spin was searched for, and charged cells are corrected to a lone defect. HSE06, r²SCAN+rVV10 and rev-vdW-DF2 are relaxed on their own lattices. The screened hybrid, whose exact exchange follows the sheet's screening, is a single point on HSE06's structure. X_Y is X on a site of Y, v a vacancy, ad an adatom and i an interstitial. The levels missed their lab check, by about 15% of the gap against 12 that were measured on substrates, and ordered those no better than chance. HSE06's type of doping was right in 24 of 26 cases. No formation energy was checked against a measurement."], "members": [{"member": "CH_Se", "note": "HSE06's gap is 2.15 eV. The defect overlaps its images, so this value depends on the cell's size. In r²SCAN+rVV10 it moves by -0.15 eV from Γ to the zone's boundary. In r²SCAN+rVV10, rev-vdW-DF2 and r²SCAN+rVV10 with spin–orbit coupling a carrier spreads over the cell, unlike in HSE06.", "HSE06": -0.57, "screened hybrid": -0.53, "r²SCAN+rVV10": -0.44, "rev-vdW-DF2": -0.35}, {"member": "NH_Se", "note": "No such level was found in or near the gap."}, {"member": "OH_Se", "note": "HSE06's gap is 2.15 eV.", "HSE06": 0.87, "screened hybrid": 0.85, "r²SCAN+rVV10": 0.82, "rev-vdW-DF2": 0.76}, {"member": "O₂_Se", "note": "HSE06's gap is 2.15 eV.", "HSE06": 1.23, "screened hybrid": 1.18, "r²SCAN+rVV10": 1.1}], "agreement": {"margin": 0.1, "all methods": {"on_each_member's_sign": {"agree": 3, "disagree": 0}, "on_each_pair's_order": {"agree": 3, "disagree": 0}}, "screened hybrid against HSE06": {"on_each_member's_sign": {"agree": 3, "disagree": 0}, "on_each_pair's_order": {"agree": 3, "disagree": 0}, "mean_difference": -0.01, "mean_absolute_difference_as_percent_of_the_mean_size": 4.1, "mean_absolute_difference_in_changes_between_members_as_percent_of_their_mean_size": 5.0}, "r²SCAN+rVV10 against HSE06": {"on_each_member's_sign": {"agree": 3, "disagree": 0}, "on_each_pair's_order": {"agree": 3, "disagree": 0}, "mean_difference": -0.0167, "mean_absolute_difference_as_percent_of_the_mean_size": 11.6, "mean_absolute_difference_in_changes_between_members_as_percent_of_their_mean_size": 14.4}, "rev-vdW-DF2 against HSE06": {"on_each_member's_sign": {"agree": 2, "disagree": 0}, "on_each_pair's_order": {"agree": 1, "disagree": 0}, "mean_difference": 0.055, "mean_absolute_difference_as_percent_of_the_mean_size": 22.9, "mean_absolute_difference_in_changes_between_members_as_percent_of_their_mean_size": 22.9}}}]}